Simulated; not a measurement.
{"formula": "Ti4GeSi", "space_group": "P4/mcc", "property": "orbital make-up of the electronic states", "method": {"name": "r²SCAN, with Löwdin's projections of the states", "program": "our DFT code", "known_error": "In our tests on 61 crystals, our DFT code and VASP agreed within 0.05 eV on a centre and 1 point on a share nine times in ten, but another choice of orbitals often changes a share by 10 to 60% of itself, and typically moves a centre by 0.1 eV, or by 0.3 for an early metal's d and 0.7 for a metal's p."}, "notes": ["Our DFT code projects the states on free atoms' orbitals, made orthogonal by Löwdin's method, and our own script averages over energy, so counts and shares are approximate.", "A shell's centre is the mean energy of the middle 80% of its filled states, over all its element's atoms, and its marks are the means around their 10% and 90% points. Its count includes its share of the bonds, so a formally empty shell has one too.", "Energies are from the Fermi level, and states are counted down to −17 eV. A shell may have gaps between its marks, so its centre is a mean and needn't be a level. Weight in a distant band can pull a mark far out, and the centre too.", "Densities of states are of both spins, and are converged to about 5%, except beside narrow peaks and in dips. Those at the Fermi level are averaged over about 0.1 eV, so beside a steep edge they take in its tail.", "The rest of the states lies in shells that aren't named, such as most elements' outer s, or in no orbital, as between the atoms. Most metals' empty p shells aren't projected on, so their neighbours' counts and shares take in part of that weight."], "values": {"filled_shells": {"Ti 3d": {"electrons_per_atom": 3.0, "centre_eV": -1.27, "lower_mark_eV": -3.8, "upper_mark_eV": -0.4}, "Ge 4s": {"electrons_per_atom": 1.3, "centre_eV": -9.21, "lower_mark_eV": -11.5, "upper_mark_eV": -4.1}, "Ge 4p": {"electrons_per_atom": 3.2, "centre_eV": -3.39, "lower_mark_eV": -7.3, "upper_mark_eV": -1.4}, "Si 3p": {"electrons_per_atom": 3.1, "centre_eV": -3.36, "lower_mark_eV": -7.0, "upper_mark_eV": -1.4}}, "states_at_the_fermi_level_per_eV_per_atom": 0.43, "mean_states_per_eV_per_atom_in_ranges_from_the_fermi_level": {"−1.5 to 0 eV": 1.08, "−0.3 to 0 eV": 0.47, "0 to 0.3 eV": 0.43, "0 to 1.5 eV": 0.78}, "shares_at_the_fermi_level_percent": {"Ti 3d": 88, "Ge 4p": 3, "Si 3p": 3, "the rest": 6}, "states_at_the_fermi_level_per_eV_per_atom_of_its_element": {"Ti 3d": 0.57, "Ge 4s": 0.01, "Ge 4p": 0.07, "Si 3p": 0.069}}, "structure": {"cell": {"a": 6.158, "c": 4.994}, "sites": [["Ti", "8m", 0.156, 0.3503, 0], ["Ge", "2a", 0, 0, 0.25], ["Si", "2c", 0.5, 0.5, 0.25]], "relaxed_in": "r²SCAN", "starting_structure": "a calculated one from the Alexandria database"}, "ground_state": {"method": "r²SCAN", "program": "our DFT code", "energy_above_hull_meV_per_atom": 44, "magnetic_order": "none"}, "notes_on_the_results": {"notes": ["Within 1.5 eV of the Fermi level the density of states, per eV and atom and averaged over about 0.1 eV, is highest (1.94) at −0.75 eV. It stays above half of that from −1.23 to −0.38 eV. Within 1.5 eV of the Fermi level it is lowest (0.40) at +0.15 eV."]}, "run_times": {"this_property": ["Our DFT code, r²SCAN single point with density of states (12 atoms, 252 k-points, 1,573-point k-mesh for the density of states): 16 s on 16 vCPUs (AMD EPYC)."]}}